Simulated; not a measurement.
{"formula": "Cu2MgAlS4", "space_group": "I-42m", "property": "magnetic ground state among collinear orders", "method": {"name": "r²SCAN", "program": "dft", "known_error": "On metals with no moment on V to Ni or in an f shell in our tests, it told rightly whether a magnet has a net moment or is an antiferromagnet in 4 of 7, gave moments to 7 of 18 that have no magnetic order, and made weak magnets' moments several times too large. Its competing phases and elements may have used any of our builds. Put on one zero, their energies agreed within 0.13 meV per atom in nine of ten, but about one magnetic run in fifty ended in another state."}, "notes": ["The moments are spins alone, and a site's is that within a sphere whose radius is about 0.4 of its atom's shortest bond."], "caution": "Some of these results are doubtful; see the notes after them.", "structure": {"cell": {"a": 5.362, "c": 10.728}, "sites": [["Cu", "4d", 0, 0.5, 0.25], ["Mg", "2a", 0, 0, 0], ["Al", "2b", 0, 0, 0.5], ["S", "8i", 0.2361, 0.2361, 0.3713]], "relaxed_in": "r²SCAN", "starting_structure": "a calculated one from the Alexandria database"}, "values": {"magnetic_order": "ferromagnetic", "kind_of_order_is_decided_in_this_method": false, "net_moment_μB_per_formula_unit": 0.94, "magnetisation_T": 0.071, "site_moments_μB": {"Cu": 0.26, "S": 0.07}, "spin_polarisation_at_fermi_level_percent": -60, "list_of_orders": [{"order": "parallel spins", "energy_meV_per_magnetic_atom": 0}, {"order": "spins opposed in 1/3 of the Cu–Cu pairs at 5.36 Å", "energy_meV_per_magnetic_atom": 0.3}, {"order": "no moments", "energy_meV_per_magnetic_atom": 7.5}]}, "ground_state": {"method": "r²SCAN", "program": "dft", "energy_above_hull_meV_per_atom": 40}, "notes_on_the_results": {"notes": ["By their coarse meshes of k-points, the list's energies can be several meV off.", "The polarisation is averaged over about 0.1 eV, and is negative since it favours the minority spin.", "The magnetic order is undecided, since the lowest states are too close to rank with confidence. One of them has opposed spins and no net moment, and the values are for another. DFT often gives a metal weak moments that the real one lacks, so this one's may not be real.", "This is the lowest state found from nine collinear starts. The list's distances and energies, per Cu, are from rougher runs with fewer k-points, on the structure relaxed from parallel spins. With the full k-points, and relaxed only where that promised a gain, the best other state lies 2.1 meV per Cu higher.", "It isn't a half-metal: the majority spin has a gap of 2.91 eV, but the Fermi level lies 0.07 eV below it."]}}